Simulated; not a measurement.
{"step": "Ru(cymene)(chd)* → Ru(cyclo[C(CH(CH2)(CH3))CHCHC(CH3)CHCH])(chd)* + H*", "covered_by": "NH*, 10 in the cell, or 5.9 a nm²", "abbreviations": {"cymene": "p-cymene, C10H14", "chd": "1,3-cyclohexadiene, C6H8"}, "face": "Ru(10-15)", "about": "Part of a network of reactions for the thermal atomic layer deposition of Ru on itself. The slab was cut from the crystal at rev-vdW-DF2's lattice (a = 2.711, c = 4.276 Å), and is 7.2 Å thick, with its lowest 50% of atoms held. It has narrow (0001) terraces, between steps of both close-packed sorts. In rev-vdW-DF2's tests of this slab with Cl, CO and an adatom, a finer k-mesh than the energies' moved an energy of adsorption by up to 0.01 eV (0.6%), a wider cell (where the site was the same) by 0.01 eV (0.6%), and more held layers by 0.13 eV (7.0%), where the percentages are of those energies' mean size.", "method": "Plane-wave PAW DFT in our DFT code. rev-vdW-DF2 made the structures and vibrations, from starts that learned potentials proposed, and r²SCAN+rVV10, optB88-vdW and RPBE are single points on those structures. optB88-vdW is close kin to rev-vdW-DF2, so their agreement shows little. RPBE has no dispersion, so it binds large fragments too weakly, to the slab and to each other. A star marks what is adsorbed. Energies are electronic, with no zero-point energy unless they say so. PET-MAD ran with D3 dispersion. The slab is Ru100, with its lowest 50 atoms held, in a cell of 1.69 nm² by 25 Å, with a dipole correction. Its k-mesh is 2×2 shifted for structures and 2×2 shifted for energies, which are extrapolated from a Gaussian smearing of 0.2 eV. Each energy had a search for lower electronic states. rev-vdW-DF2's also tested for a magnet, and the other methods have spin only where it found one. In a bond or a structure the slab's atoms are marked (s) and the layer's (l), and z is from the slab's highest atom under the layer alone. Atoms count as bonded within 1.22 times the sum of their covalent radii plus 0.1 Å, and hollows of different stacking aren't told apart. Wavenumbers are with the slab held still, so by the reduced mass the stretch of a bond to one of its atoms is too low, by up to about half where that atom is much the lighter. The layer is held still too, so the stretch of a heavy atom's bond to one of its light atoms can be several times too low. The layer's copies are spectators, and whatever the equation names is added to them. Every structure has that same count, which stay whole on the slab but are arranged anew, and its energy is taken against the layer alone, as its own search arranged it, which needn't be the lowest way. What is added can squeeze the spectators into the rest of a small cell, which can cost more than on a wide face at this coverage. Only a metal atom that is added, bare or in a complex, may bond to spectators, and not if one of its ligands is their like. Any other bond to one counts as another species, and so as another step. Whether such a layer would form, or last at a process's temperature, isn't tested here. Each reactant and product is at its lowest found, in a cell of its own with the whole layer. But Ru(cymene)(chd)* was sought by landing the free molecule, so a lower form may lie behind a barrier. A path may pass through such a form, and the values still count from the given one.", "the_layer_alone_in_rev-vdW-DF2": {"copies_by_their_bonds": {"N to 3 Ru": 8, "N to 4 Ru": 2}}, "search": "The learned potential PET-MAD began 18 scans and 40 guesses with the bonds half made, tried tops in 80 further arrangements of the spectators, and refined the lowest. A further search put DFT's top on the clean face among the spectators. Another search began from a low pose of Ru(cymene)(chd)* that DFT had relaxed. DFT tried only the lowest few paths, and a lower one may exist. Moves between sites, of the spectators too, are taken to be faster than the step.", "known_errors": ["Against 15 barriers of small molecules on Ru, Rh, Ir and NiAl, derived from measurements (three are those of functionals that match molecular beams, one of them RPBE), the mean absolute error was 0.41 eV (46% of the mean size) in rev-vdW-DF2, 0.50 (55%) in r²SCAN+rVV10, 0.35 (39%) in optB88-vdW and 0.16 (18%) in RPBE. On average rev-vdW-DF2 put the 7 from the gas 0.56 eV (77%) too low, the 5 splittings on the surface 0.29 eV (31%) too low and the 3 recombinations 0.28 eV (22%) too high. In rev-vdW-DF2, 29 differences between them of over 0.2 eV (0.87 on average) were 58% off, and 86% had the right sign. So rev-vdW-DF2 missed our pass mark (0.2 eV and 25%, with differences under 50% off and 85% right in sign). RPBE met it. Trends between faces are barely tested. No measured case had a halogen, a precursor or a large ligand, or was on Mo or a silicide.", "In all 26 whole reactions that were checked against tabulated enthalpies (of metal halides, carbonyls and RuO₄), all four methods put the way from the gaseous precursor to the film too far uphill, by a mean 1.6 to 1.9 eV a molecule (47% to 57% of the mean size). Their spread doesn't show this error, and how it's shared among the steps is unknown.", "That check is of clean faces. Among spectators only two values were checked, water's binding among O on Ru and CO's barrier to burning among O on Rh (with 0.44 of a layer, against the measured 0.5), and the mean absolute error was 0.18 eV (20% of the mean size) in rev-vdW-DF2, 0.33 (37%) in r²SCAN+rVV10, 0.18 (21%) in optB88-vdW and 0.27 (30%) in RPBE. These are too few for a pass.", "A lower arrangement may exist. A fragment that is no step's reactant has seldom had such a start.", "Of 161 random states and tops on covered faces, a search twice as long from another seed found one lower by over 0.1 eV for 29 (18%), by 1.12 eV at most, and only a higher one for 25. It found one for 1 of the 2 that had none.", "In 14 random cases with no spin in the narrower cells, VASP's r²SCAN+rVV10 gave the saddles' heights over their two ends within 0.008 eV of this program's on average (1.0% of their mean size), and 0.04 eV at worst."], "outcome": "The top is a saddle that was converged on DFT's forces, with a negative curvature along its mode. DFT relaxations from its two sides gave the structures before and after it. Those could stop at 0.05 eV/Å, so either may be a shelf and no true minimum.", "top_above_the_reactants_eV": {"covered": {"r²SCAN+rVV10": 0.96, "optB88-vdW": 1.07, "RPBE": 1.19}, "clean": {"rev-vdW-DF2": 0.7, "r²SCAN+rVV10": 0.65, "optB88-vdW": 0.8, "RPBE": 1.01}}, "top_above_the_free_molecule_eV": {"covered": {"r²SCAN+rVV10": -1.95, "optB88-vdW": -1.23, "RPBE": 3.01, "signs": "differ, but only by RPBE's"}, "clean": {"rev-vdW-DF2": -4.97, "r²SCAN+rVV10": -5.75, "optB88-vdW": -4.71, "RPBE": -1.04}}, "rise_of_the_top_from_the_clean_face_eV": {"rev-vdW-DF2": 3.56, "r²SCAN+rVV10": 3.79, "optB88-vdW": 3.48, "RPBE": 4.04, "range": "0.56 eV, 15% of their mean size (0.31 eV without RPBE)", "signs": "agree"}, "entrance": "PET-MAD pressed the molecule through the layer onto the slab and lifted it off in several ways, and DFT relaxed only the highest point of the lowest one or two, with the height of its centre held and springs that keep its bonds from stretching far, which can raise it. A point whose layer then moved by over 0.8 Å is passed over, so the easiest way in may be lower. It lay 3.8 Å from the slab, and at -0.34 eV against the free molecule in rev-vdW-DF2. So no clear barrier over the gas was seen, but the potential may hide one further in.", "rates": {"about": "By transition-state theory, at kT/h over the highest in free energy of the top and the two sides, with no tunnelling, diffusion or count of equivalent paths. Where two fragments meet, a constant is per site, and is to be multiplied by both coverages. The adsorbate's atoms vibrate harmonically on a rigid slab, with imaginary modes and those under 50 cm⁻¹ raised to that, which understates the entropy of what is loosely bound. They leave out the layer's own vibrations and the entropy of its arrangements. The products apart have no energy here, so no rise to them is counted.", "°C": [200, 300, 400], "forward": {"rev-vdW-DF2_zero_point_change_to_the_top_eV": -0.14, "rev-vdW-DF2_prefactor_over_the_top_at_300_°C_per_s": "1.9e+12", "log10_rate_constant_per_s": {"rev-vdW-DF2": [3.6, 5.1, 6.2], "r²SCAN+rVV10": [3.5, 5.0, 6.1], "optB88-vdW": [2.3, 4.1, 5.3], "RPBE": [1.1, 3.1, 4.4], "range": [2.5, 2.0, 1.8], "range_without_RPBE": [1.3, 1.0, 0.9]}}, "from_the_gas": {"about": "Of an ideal gas that is trapped at every collision, and then either leaves or takes this step, on 15 sites a nm². It assumes a free way to where the path begins, which may be a ready hole in the layer, so the real chance may be orders of magnitude lower.", "collisions_per_site_and_s_at_10_Pa": [4500.0, 4100.0, 3800.0], "log10_chance_per_collision_if_the_way_in_is_free": {"rev-vdW-DF2": [0.0, 0.0, 0.0], "r²SCAN+rVV10": [0.0, 0.0, 0.0], "optB88-vdW": [0.0, 0.0, 0.0], "RPBE": [-37.7, -32.4, -28.7], "range": [37.7, 32.4, 28.7], "range_without_RPBE": [0.0, 0.0, 0.0]}}}, "in_rev-vdW-DF2": {"apart": {"Ru(cymene)(chd)*": "Ru to 5 Ru; C to 1 Ru (×8); C to 2 Ru"}, "along_the_path": {"before": {"eV_against_the_top_on_the_structures_mesh": -0.96, "parting_C14–H17_Å": 1.1, "bonded": "Ru to 5 Ru; C to 1 Ru (×8); C to 2 Ru"}, "top": {"eV_against_the_top_on_the_structures_mesh": 0.0, "parting_C14–H17_Å": 1.45, "bonded": "Ru to 5 Ru; C to 1 Ru (×9); H to 2 Ru; C to 2 Ru"}, "after": {"eV_against_the_top_on_the_structures_mesh": -0.48, "parting_C14–H17_Å": 2.55, "bonded": "Ru to 5 Ru; C to 1 Ru (×9); H to 3 Ru; C to 2 Ru"}}, "at_the_top": {"bonds_to_the_slab_Å": {"Ru1–Ru(s)": [2.49, 2.59, 2.64, 2.64, 2.68], "C6–Ru(s)": [2.26], "C7–Ru(s)": [2.23], "C9–Ru(s)": [2.34], "C11–Ru(s)": [2.29], "C14–Ru(s)": [2.29], "H17–Ru(s)": [1.7, 1.99], "C24–Ru(s)": [2.23], "C26–Ru(s)": [2.18], "C28–Ru(s)": [2.4, 2.49], "C30–Ru(s)": [2.13], "C38–Ru(s)": [2.27]}, "own_bonds_Å": {"C2–C6": 1.51, "C6–C7": 1.47, "C7–C9": 1.45, "C9–C11": 1.42, "C11–C12": 1.53, "C12–C14": 1.52, "C12–C18": 1.54, "Ru1–C22": 2.25, "C11–C22": 1.46, "C6–C24": 1.43, "C22–C24": 1.47, "C26–C28": 1.45, "C28–C30": 1.45, "C30–C32": 1.52, "C32–C35": 1.52, "Ru1–C38": 2.28, "C26–C38": 1.5, "C35–C38": 1.54, "C38–H39": 1.14}, "bader_charge_e": -0.92, "bader_charges_e": {"Ru1": 0.24, "C2": 0.03, "C6": -0.08, "C7": -0.12, "C9": -0.1, "C11": -0.1, "C12": 0.09, "C14": -0.15, "C18": 0.02, "C22": -0.13, "C24": -0.11, "C26": -0.11, "C28": -0.14, "C30": -0.14, "C32": 0.05, "C35": 0.04, "C38": -0.23}, "work_function_eV": {"the_layer_alone": 3.76, "with_it": 3.36}, "wavenumbers_cm-1": "752i 55 73 88 123 129 145 153 165 169 176 182 194 199 213 220 252 268 271 279 298 334 337 341 404 406 409 453 499 500 516 524 549 559 574 630 653 679 709 728 743 777 802 806 822 833 841 866 869 876 904 907 926 947 964 971 974 995 1023 1025 1043 1051 1068 1074 1097 1124 1125 1135 1143 1149 1173 1173 1229 1242 1268 1280 1286 1288 1307 1309 1337 1338 1345 1352 1378 1379 1395 1400 1402 1411 1413 1418 1440 1446 1449 1703 2512 2698 2856 2879 2890 2890 2904 2910 2934 2940 2949 2976 2986 2989 2990 2999 3003 3009 3023 3041 3068", "to_the_nearest_spectators_Å": ["H3–H(l) 1.83", "H4–H(l) 2.20", "H16–H(l) 2.48"], "structure_Å": "Ru1 0.00 0.00 0.55; C2 4.91 -0.29 2.23; H3 5.79 -0.06 1.62; H4 4.78 -1.38 2.32; H5 5.11 0.12 3.24; C6 3.68 0.38 1.67; C7 3.87 1.78 1.28; H8 4.87 2.20 1.48; C9 2.74 2.65 1.56; H10 2.96 3.72 1.64; C11 1.50 2.20 2.08; C12 0.63 3.25 2.77; H13 1.25 4.17 2.82; C14 -0.60 3.59 1.94; H15 -1.07 4.53 2.27; H16 -1.36 2.79 2.00; H17 -0.27 2.96 0.67; C18 0.25 2.87 4.20; H19 -0.24 3.72 4.70; H20 -0.45 2.02 4.23; H21 1.14 2.60 4.79; C22 1.23 0.78 2.26; H23 0.59 0.52 3.11; C24 2.39 -0.10 2.06; H25 2.37 -1.08 2.56; C26 -3.34 -0.98 1.77; H27 -3.87 -0.17 2.29; C28 -3.78 -2.34 2.00; H29 -4.79 -2.49 2.38; C30 -2.86 -3.46 2.04; H31 -3.27 -4.37 2.48; C32 -1.39 -3.22 2.37; H33 -1.12 -3.75 3.30; H34 -0.74 -3.65 1.58; C35 -1.08 -1.74 2.52; H36 -1.32 -1.40 3.55; H37 0.02 -1.60 2.42; C38 -1.87 -0.84 1.55; H39 -1.63 0.26 1.75; Ru(s) -0.72 1.03 -1.61; Ru(s) 0.61 -1.44 -1.58; Ru(s) -1.97 -1.26 -0.68; Ru(s) 1.30 2.11 -0.20; Ru(s) 2.56 -0.37 -0.14; Ru(s) 3.82 1.88 -0.95; Ru(s) -0.04 4.46 -0.11; Ru(s) -4.53 -1.14 -0.05; Ru(s) -3.27 -3.49 -0.05; H(l) 7.19 -1.06 1.00; H(l) 5.95 -3.13 1.69; H(l) -3.79 2.38 1.67"}}, "notes": ["In RPBE the reactant lies above the free molecule at this structure, so barriers and rates from that state mean little there."], "doubts": ["Some of these results are doubtful; see the notes after them."], "notes_on_the_results": {"doubts": ["Ru(cymene)(chd)* has a ring that lies on the surface, and holds its Ru by only one carbon, so it's well on the way to splitting.", "In rev-vdW-DF2 2 of 7 starts of Ru(cymene)(chd)* didn't stay as they were. The lowest of those became Ru(chd)* + cymene*, 0.55 eV above the given state, which may be short-lived.", "Ru(cymene)(chd)* on the clean face has a ring that lies on the slab, and holds its Ru by only one carbon, so it's well on the way to splitting."]}, "run_times": ["a search for a fragment's layers with the learned potential PET-MAD (170 atoms): 4,888 s on 16 vCPUs (AMD EPYC).", "anneals by molecular dynamics, and relaxations with a learned potential, and not DFT (120 atoms): 128 s on one shared H100.", "relaxations with a learned potential, and not DFT (120 atoms): 1 s on one shared H100.", "rev-vdW-DF2 relaxation of a slab in our DFT code, 5 runs (120 atoms): 234 to 548 s each on 16 vCPUs (AMD EPYC, Intel Xeon).", "rev-vdW-DF2 single point on a slab in our DFT code, with a search for lower electronic states, 4 runs (120 to 159 atoms): 63 to 839 s each on 16 vCPUs (AMD EPYC).", "a search for a fragment's poses with the learned potential PET-MAD (139 atoms): 2,611 s on 16 vCPUs (AMD EPYC).", "a search for a step's saddles with the learned potential PET-MAD, 4 runs (139 to 159 atoms): 961 to 2,340 s each on 16 vCPUs (AMD EPYC, Intel Xeon).", "a search for a fragment's poses among spectators with the learned potential PET-MAD (159 atoms): 2,622 s on 16 vCPUs (AMD EPYC).", "rev-vdW-DF2 search for a saddle and its ends in our DFT code, with the learned potential PET-MAD choosing the steps, 5 runs (159 atoms): 798 to 4,999 s each on 16 vCPUs (AMD EPYC, Intel Xeon).", "r²SCAN+rVV10 single point on a slab in our DFT code, with a search for lower electronic states, 2 runs (120 to 159 atoms): 257 to 494 s each on 16 vCPUs (AMD EPYC, Intel Xeon).", "optB88-vdW single point on a slab in our DFT code, with a search for lower electronic states, 2 runs (120 to 159 atoms): 94 to 245 s each on 16 vCPUs (AMD EPYC, Intel Xeon).", "RPBE single point on a slab in our DFT code, with a search for lower electronic states, 2 runs (120 to 159 atoms): 59 to 102 s each on 16 vCPUs (AMD EPYC, Intel Xeon).", "rev-vdW-DF2 relaxation of a held top in our DFT code, with the learned potential PET-MAD choosing the steps, 2 runs (159 atoms): 185 to 414 s each on 16 vCPUs (AMD EPYC, Intel Xeon).", "rev-vdW-DF2 force constants of an adsorbate by finite differences in our DFT code, 7 runs (159 atoms): 1,129 to 3,698 s each on 16 vCPUs (AMD EPYC, Intel Xeon)."]}